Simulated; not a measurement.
{"material": "amorphous SiO₂/largely crystalline HfO₂ with an oxide layer of 50% Hg and 50% Sn", "family": "dipole layers between amorphous silica and largely crystalline hafnia", "design": {"dopant": "Hg", "codopant": "Sn", "share": 50}, "added_cations_1e14_per_cm2": {"Hg": 3.63, "Sn": 3.63}, "method": "Learned potentials made this structure. NEP89 quenched the two films, and PET-MAD relaxed them, and then, with every mass set to 25 u, melted the middle of the stack at 5000 K, held it at 3200 K for 4.5 ps, cooled it to 1400 K in 9 ps and then to 100 K, and relaxed it. r²SCAN at 500 eV (PAW, Γ point, dipole correction) then relaxed it for up to 12 steps, towards 0.12 eV/Å. Atoms tagged 0 stayed where the potentials put them, and those tagged 2 moved as one body. The undoped stacks' and crystalline oxides' values were calculated beforehand in the DFT code, with the same PAW files. A threshold shift is the vacuum step of a blank, which is the same stack with a layer of HfO₂, less this stack's.", "check_against_measurements": "This method missed its check: for six elements, differences between mean shifts were 0.32 V off, where 0.25 was allowed and predicting no change gives 0.44. That supports a large change's direction, and not its size. The other quantities are unchecked. No measured shift was compared for Hg. No measured shift was compared for Sn.", "limits": "There is no silicon channel, gate metal or fixed charge, and the layer was put at the interface by hand. The potentials have no explicit long-range electrostatics. PET-MAD's energies favour large dipoles more than r²SCAN's do, so it probably exaggerates differences between layers. The slab's free faces can set its gap. The melt's height is fixed by an assumed volume for each oxide, which the added thickness mostly repeats.", "note": "This is one small glass. Its step scatters from glass to glass by 0.6 to 1.2 V, depending on the layer, so only the mean of many is a prediction. A state's shares are as the DFT code divides it among the atoms, and another division would give other shares.", "zero_of_the_shifts": "The blank only adds HfO₂ to HfO₂, which should shift nothing, yet its vacuum step lies 0.26 ± 0.05 V from that of the stack with no layer, for an unknown cause. So the zero of these shifts is unsure by about that much, and those from the blank were mostly more negative than the measured ones.", "threshold_shift_of_all_cells_V": {"mean": -0.387, "standard_error": 0.074, "cells": 104, "mean_from_the_stack_with_no_layer": -0.126}, "r2SCAN": {"vacuum_step_hafnia_less_silica_eV": -0.724, "slab_gap_eV": 2.546, "highest_filled_state_shares": {"O": 0.94, "Si": 0.0, "Hf": 0.04, "Hg": 0.01, "Sn": 0.0}, "lowest_empty_state_shares": {"O": 0.53, "Si": 0.03, "Hf": 0.04, "Hg": 0.34, "Sn": 0.06}, "threshold_shift_V": -0.835, "largest_force_left_eV_per_angstrom": 0.089, "dopants": {"Hg": {"effective_coordination_number": 2.29, "oxygen_bond_angstrom": 2.081, "share_of_its_oxygens_on_Si": 0.33, "share_of_its_oxygens_on_Hf": 0.56}, "Sn": {"effective_coordination_number": 4.74, "oxygen_bond_angstrom": 1.998, "share_of_its_oxygens_on_Si": 0.35, "share_of_its_oxygens_on_Hf": 0.6}}, "Si_O_Si_bridges": 44, "oxygens_on_one_Si": 8, "O_O_bonds": 0}, "structure_from_the_learned_potentials": {"cell_angstrom": [10.5, 10.5, 29.0], "elements": "O O Si O O O O Si Si O O Si O O O Si O O Si Si Si O O Si O O O Si O O Si Si O O O O O Si Si O O O Si Si O O Si O O Si O O O O O O O O O Si O Si Si O O O O Si Si O O Si O Hf O Hf O Hf Hf O O Hf Hf O O O O Hf O O O O O O O Hf O Hf O Hf O Hf O O Hf O O Hf O O O Hf O Hf O O O O O Hf O O O Hf O O O O Hf Hf O Hf Hf Hf O O O Hf O O O O O Hf O O Hg O O Hg Sn O O O Hg Hg Sn Sn O O O O O Sn", "tags": "01110100010100111001001000001100110001001010111011101010000110101111011111221112112122221122211211111212211122222222111112111212122112122221122211111111111111111111", "positions_angstrom": [[2.293, 9.936, 7.052], [7.702, 0.528, 10.029], [6.069, 7.697, 12.091], [2.498, 5.452, 10.648], [10.026, 10.475, 7.257], [8.478, 2.619, 11.418], [7.614, 9.796, 5.949], [3.198, 8.731, 6.458], [0.568, 2.601, 8.525], [4.156, 1.854, 12.563], [9.346, 1.275, 5.16], [3.922, 0.524, 11.643], [1.461, 1.271, 8.533], [9.196, 4.045, 5.292], [5.918, 3.767, 12.692], [6.564, 6.053, 9.709], [6.318, 6.411, 13.084], [6.15, 9.936, 8.104], [1.002, 10.329, 7.952], [6.731, 4.915, 13.513], [3.392, 6.002, 7.334], [3.493, 7.612, 7.611], [8.233, 4.686, 12.922], [0.441, 7.893, 5.658], [5.853, 1.203, 6.142], [0.282, 7.858, 7.299], [1.754, 5.787, 7.401], [6.083, 5.442, 6.6], [7.756, 4.999, 10.228], [5.059, 0.34, 10.488], [0.398, 6.431, 8.11], [9.341, 2.633, 6.081], [5.146, 5.596, 10.337], [4.048, 3.379, 10.676], [2.081, 8.043, 5.386], [0.166, 2.857, 6.983], [4.703, 9.292, 5.976], [3.824, 4.793, 9.933], [6.062, 10.117, 6.488], [10.09, 9.16, 5.076], [8.268, 5.019, 17.77], [6.029, 2.026, 8.603], [2.894, 5.506, 14.146], [9.2, 10.286, 5.852], [0.896, 9.458, 9.296], [1.197, 3.852, 9.287], [1.048, 10.051, 10.784], [9.614, 5.577, 7.514], [1.235, 8.752, 11.685], [4.41, 3.42, 12.267], [9.681, 2.214, 9.264], [6.267, 6.156, 8.043], [7.427, 2.134, 16.993], [4.55, 5.86, 6.133], [10.18, 0.436, 11.137], [10.116, 6.56, 5.146], [7.469, 5.895, 5.826], [5.995, 3.833, 6.604], [8.076, 2.392, 7.061], [6.222, 0.557, 9.331], [6.769, 8.99, 12.788], [9.087, 5.544, 5.937], [9.003, 1.407, 10.47], [3.85, 4.76, 8.304], [2.412, 0.471, 11.023], [1.961, 6.566, 13.355], [6.772, 7.426, 10.59], [0.948, 5.058, 10.357], [6.465, 2.39, 7.086], [9.471, 10.423, 15.472], [0.37, 6.427, 9.683], [8.65, 4.243, 11.411], [0.369, 10.267, 17.968], [9.171, 1.3, 17.061], [4.676, 0.497, 21.914], [8.168, 1.759, 23.493], [5.084, 8.372, 16.999], [3.422, 8.491, 18.629], [5.915, 3.418, 16.927], [6.414, 2.91, 23.922], [3.484, 4.42, 13.091], [6.369, 8.878, 18.546], [9.914, 4.344, 22.391], [9.721, 5.514, 15.006], [4.676, 5.746, 21.909], [9.921, 0.468, 23.867], [1.165, 0.502, 21.91], [4.67, 7.006, 23.49], [1.389, 4.31, 18.036], [6.712, 9.718, 20.33], [9.924, 8.159, 23.92], [8.172, 8.475, 22.107], [4.673, 8.473, 22.102], [3.015, 4.472, 20.336], [7.921, 7.502, 18.697], [4.669, 1.759, 23.493], [4.744, 10.308, 18.685], [4.619, 5.474, 19.547], [4.786, 3.121, 18.576], [9.674, 8.585, 18.684], [9.671, 1.7, 19.109], [1.166, 1.759, 23.492], [4.452, 7.793, 11.909], [1.165, 3.226, 22.1], [1.167, 7.01, 23.487], [2.399, 9.562, 20.017], [8.108, 10.1, 18.131], [8.86, 6.386, 16.468], [6.425, 0.468, 23.865], [4.668, 3.22, 22.098], [2.918, 5.717, 23.852], [9.921, 9.596, 22.394], [8.164, 5.752, 21.91], [2.917, 4.34, 22.388], [8.166, 3.225, 22.102], [1.16, 5.75, 21.907], [6.573, 1.966, 20.061], [7.342, 7.393, 15.76], [2.796, 6.674, 19.166], [1.034, 9.516, 16.151], [9.839, 9.813, 20.314], [2.918, 8.157, 23.918], [2.615, 1.76, 19.698], [4.663, 1.483, 19.772], [9.897, 4.472, 20.284], [6.419, 5.717, 23.866], [10.072, 7.996, 16.768], [6.418, 8.158, 23.924], [1.068, 0.616, 19.783], [6.424, 9.592, 22.396], [8.176, 0.501, 21.912], [1.264, 5.341, 19.63], [8.356, 5.601, 19.683], [6.417, 4.344, 22.393], [2.143, 0.792, 16.131], [9.916, 2.91, 23.92], [2.918, 0.467, 23.861], [8.17, 7.006, 23.494], [2.917, 2.908, 23.918], [2.354, 8.444, 17.007], [4.702, 2.466, 15.805], [1.17, 8.476, 22.096], [9.915, 5.718, 23.862], [2.921, 9.592, 22.393], [5.165, 7.5, 19.435], [10.25, 4.631, 11.343], [8.121, 9.541, 14.18], [0.518, 2.752, 13.192], [6.487, 4.813, 15.14], [4.11, 0.751, 14.832], [5.517, 6.672, 16.011], [6.491, 4.912, 20.174], [10.281, 6.842, 19.385], [5.213, 5.385, 17.499], [0.982, 0.864, 13.701], [2.151, 2.618, 17.202], [0.257, 3.918, 14.743], [8.076, 0.758, 19.931], [10.194, 2.653, 16.12], [2.04, 4.636, 15.203], [4.011, 6.486, 14.801], [3.887, 10.028, 12.98], [1.589, 9.389, 14.214], [2.749, 8.29, 12.848]]}, "structure_after_r2SCAN": {"cell_angstrom": [10.5, 10.5, 29.0], "elements": "O O Si O O O O Si Si O O Si O O O Si O O Si Si Si O O Si O O O Si O O Si Si O O O O O Si Si O O O Si Si O O Si O O Si O O O O O O O O O Si O Si Si O O O O Si Si O O Si O Hf O Hf O Hf Hf O O Hf Hf O O O O Hf O O O O O O O Hf O Hf O Hf O Hf O O Hf O O Hf O O O Hf O Hf O O O O O Hf O O O Hf O O O O Hf Hf O Hf Hf Hf O O O Hf O O O O O Hf O O Hg O O Hg Sn O O O Hg Hg Sn Sn O O O O O Sn", "tags": "01110100010100111001001000001100110001001010111011101010000110101111011111221112112122221122211211111212211122222222111112111212122112122221122211111111111111111111", "positions_angstrom": [[2.293, 9.936, 7.052], [7.702, 0.507, 10.009], [6.013, 7.504, 12.113], [2.53, 5.42, 10.644], [10.026, 10.475, 7.257], [8.517, 2.563, 11.414], [7.614, 9.796, 5.949], [3.198, 8.731, 6.458], [0.568, 2.601, 8.525], [4.107, 1.695, 12.531], [9.346, 1.275, 5.16], [3.898, 0.382, 11.598], [1.461, 1.271, 8.533], [9.196, 4.045, 5.292], [5.907, 3.57, 12.58], [6.595, 5.961, 9.7], [6.201, 6.202, 13.092], [6.15, 9.936, 8.104], [1.002, 10.329, 7.952], [6.69, 4.707, 13.444], [3.392, 6.002, 7.334], [3.493, 7.612, 7.611], [8.194, 4.632, 12.844], [0.441, 7.893, 5.658], [5.853, 1.203, 6.142], [0.282, 7.858, 7.299], [1.754, 5.787, 7.401], [6.083, 5.442, 6.6], [7.826, 4.928, 10.15], [5.063, 0.27, 10.459], [0.398, 6.431, 8.11], [9.341, 2.633, 6.081], [5.217, 5.404, 10.33], [3.97, 3.268, 10.632], [2.081, 8.043, 5.386], [0.166, 2.857, 6.983], [4.703, 9.292, 5.976], [3.834, 4.714, 9.929], [6.062, 10.117, 6.488], [10.09, 9.16, 5.076], [8.286, 4.507, 17.751], [6.029, 2.026, 8.603], [2.842, 5.29, 14.126], [9.2, 10.286, 5.852], [0.891, 9.41, 9.258], [1.208, 3.85, 9.27], [1.027, 9.959, 10.76], [9.614, 5.577, 7.514], [1.199, 8.645, 11.647], [4.376, 3.246, 12.215], [9.688, 2.191, 9.259], [6.267, 6.156, 8.043], [7.504, 1.662, 16.964], [4.55, 5.86, 6.133], [10.168, 0.351, 11.093], [10.116, 6.56, 5.146], [7.469, 5.895, 5.826], [5.995, 3.833, 6.604], [8.076, 2.392, 7.061], [6.221, 0.55, 9.326], [6.676, 8.767, 12.895], [9.087, 5.544, 5.937], [9.02, 1.357, 10.456], [3.85, 4.76, 8.304], [2.407, 0.345, 10.957], [1.925, 6.346, 13.303], [6.768, 7.3, 10.631], [0.972, 5.036, 10.361], [6.465, 2.39, 7.086], [9.536, 9.952, 15.491], [0.386, 6.404, 9.685], [8.684, 4.186, 11.37], [0.465, 9.766, 17.96], [9.234, 0.82, 17.081], [4.794, -0.048, 21.902], [8.286, 1.214, 23.481], [5.095, 7.904, 17.019], [3.519, 7.968, 18.612], [5.999, 2.972, 16.94], [6.532, 2.365, 23.91], [3.469, 4.228, 13.072], [6.467, 8.369, 18.512], [10.033, 3.8, 22.379], [9.631, 5.026, 15.052], [4.794, 5.202, 21.897], [10.04, -0.077, 23.856], [1.283, -0.043, 21.898], [4.788, 6.461, 23.479], [1.508, 3.81, 18.026], [6.852, 9.148, 20.313], [10.042, 7.615, 23.908], [8.29, 7.93, 22.095], [4.791, 7.929, 22.09], [3.129, 3.946, 20.324], [8.046, 6.977, 18.65], [4.787, 1.214, 23.482], [4.868, 9.802, 18.723], [4.729, 4.978, 19.561], [4.921, 2.606, 18.565], [9.787, 8.073, 18.676], [9.756, 1.176, 19.124], [1.284, 1.215, 23.48], [4.409, 7.592, 11.844], [1.283, 2.681, 22.089], [1.286, 6.465, 23.475], [2.491, 9.04, 19.993], [8.205, 9.592, 18.108], [8.823, 5.965, 16.51], [6.543, -0.076, 23.853], [4.786, 2.676, 22.087], [3.036, 5.172, 23.841], [10.039, 9.052, 22.382], [8.282, 5.207, 21.898], [3.035, 3.795, 22.376], [8.284, 2.68, 22.091], [1.278, 5.205, 21.895], [6.68, 1.421, 20.089], [7.328, 7.01, 15.809], [2.906, 6.162, 19.176], [1.111, 9.007, 16.172], [9.955, 9.283, 20.306], [3.037, 7.612, 23.907], [2.725, 1.238, 19.698], [4.77, 0.979, 19.787], [10.007, 3.952, 20.261], [6.537, 5.172, 23.854], [10.141, 7.501, 16.746], [6.537, 7.614, 23.912], [1.184, 0.098, 19.787], [6.542, 9.047, 22.384], [8.294, -0.043, 21.9], [1.376, 4.827, 19.633], [8.462, 5.073, 19.669], [6.535, 3.799, 22.381], [2.248, 0.293, 16.171], [10.034, 2.366, 23.908], [3.037, -0.077, 23.849], [8.288, 6.462, 23.483], [3.036, 2.364, 23.906], [2.393, 7.9, 17.022], [4.797, 2.072, 15.775], [1.289, 7.932, 22.085], [10.033, 5.173, 23.851], [3.04, 9.048, 22.382], [5.286, 6.988, 19.417], [10.288, 4.572, 11.348], [8.116, 9.187, 14.24], [0.509, 2.393, 13.257], [6.461, 4.497, 15.058], [4.147, 0.418, 14.77], [5.503, 6.232, 15.988], [6.602, 4.387, 20.165], [10.386, 6.325, 19.373], [5.268, 4.924, 17.478], [0.998, 0.52, 13.773], [2.204, 2.1, 17.21], [0.295, 3.521, 14.837], [8.173, 0.215, 19.93], [10.28, 2.172, 16.145], [2.011, 4.404, 15.182], [3.956, 6.242, 14.813], [3.856, 9.83, 12.879], [1.632, 9.065, 14.211], [2.709, 8.068, 12.771]]}, "run_times": ["melt and quench of 2 cells with the learned potential PET-MAD, 64 runs (164 atoms): 2,399 to 5,592 s each on 4 vCPUs (AMD EPYC, Intel Xeon).", "r²SCAN relaxation, 123 runs (164 atoms): 128 to 1,615 s each on 16 vCPUs (AMD EPYC, Intel Xeon).", "HSE06 single point, 4 runs (164 atoms): 412 to 1,012 s each on 16 vCPUs (AMD EPYC, Intel Xeon)."]}